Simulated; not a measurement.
{"fragment": "Si2", "formula": "Si2", "face": "Al₃Ti(110)", "about": "Part of a survey of atoms and small clusters of C, B, Si and P, some with N or O, which a precursor or co-reactant might leave in the thermal atomic layer deposition of Al3Ti on itself. The slab was cut from the crystal at rev-vdW-DF2's lattice (a = 3.833, c = 8.610 Å), and is 8.1 Å thick, with its lowest 57% of atoms held and Al outermost. In rev-vdW-DF2 it had the lowest surface energy of 23 endings of 9 low-index faces that aren't polar, each in its smallest cell, at chemical potentials midway between those of the film's equilibria with its two neighbouring solids. In rev-vdW-DF2's tests of this slab with Cl, CO and an adatom, a finer k-mesh than the energies' moved an energy of adsorption by up to 0.03 eV (1.9%), a wider cell (where the site was the same) by 0.007 eV (0.5%), and more held layers by 0.07 eV (4.5%), where the percentages are of those energies' mean size.", "method": "Plane-wave PAW DFT. rev-vdW-DF2 made the structures and vibrations, from starts that learned potentials proposed, and r²SCAN+rVV10, optB88-vdW and RPBE are single points on those structures. optB88-vdW is close kin to rev-vdW-DF2, so their agreement shows little, and RPBE has no dispersion, so it binds large fragments too weakly. A star marks what is adsorbed. Each fragment is alone in its cell on a clean face, where a film that grows is crowded and rough. Energies are electronic, with no zero-point energy unless they say so. The slab is Al66Ti18, with its lowest 48 atoms held, in a cell of 1.40 nm² by 22.5 Å, with a dipole correction. Its k-mesh is 2×2 shifted for structures and 3×3 shifted for energies, which are extrapolated from a Gaussian smearing of 0.2 eV. Each energy had a search for lower electronic states. rev-vdW-DF2's also tested for a magnet, and the other methods have spin only where it found one. Free molecules and solids were relaxed in rev-vdW-DF2 too, in cells and meshes of their own, and each method has one cutoff for them and the slab. Atoms count as bonded within 1.22 times the sum of their covalent radii plus 0.1 Å, and hollows of different stacking aren't told apart. Wavenumbers are with the slab held still, so by the reduced mass the stretch of a bond to one of its atoms is too low, by up to about half where that atom is much the lighter.", "search": "The learned potential PET-MAD relaxed 40 starts, which were made by docking it at random sites. It then tried 16 changes to the lowest. Another learned potential relaxed 48 more starts. DFT relaxed 3 of the proposed structures.", "known_errors": ["Against 9 binding energies of H, O and small molecules on Ru, Rh and Ir, derived from measurements, the mean absolute error was 0.33 eV (29% of the mean size) in rev-vdW-DF2, 0.49 (43%) in r²SCAN+rVV10, 0.33 (29%) in optB88-vdW and 0.29 (25%) in RPBE. In rev-vdW-DF2, all of them were too strong. RPBE's error is mostly that of NH₃ and two alkanes, which it binds too weakly or not at all. In rev-vdW-DF2, 7 differences between them of over 0.2 eV (0.61 on average) were 25% off, and 100% had the right sign. So rev-vdW-DF2 missed our pass mark (0.2 eV and 25%, with differences under 50% off and 85% right in sign). Trends between faces are barely tested. No measured case had a halogen, a precursor or a large ligand, or was on Mo or a compound.", "No measured case had B, Si, P, a bare cluster or a C–C scission, and the error in an energy of formation grows with each atom.", "A random 75 early fragments were searched again, about three times as hard and from another seed. In rev-vdW-DF2 that found a state over 0.1 eV lower (3% of a mean formation energy) in 6 of them, by at most 0.8 eV. The larger ones among them had had about 50 to 65 starts on PET-MAD, where later ones have 112."], "formation_energy_eV": {"reaction": "2 SiH4(g) → Si2* + 4 H2(g)", "rev-vdW-DF2": -0.35, "r²SCAN+rVV10": -0.17, "optB88-vdW": -0.11, "RPBE": 0.07, "range": "0.42 eV, 240% of their mean size (0.24 eV without RPBE)", "signs": "differ, but only by RPBE's"}, "formation_energy_per_atom_eV": {"rev-vdW-DF2": -0.17, "r²SCAN+rVV10": -0.09, "optB88-vdW": -0.05, "RPBE": 0.04}, "in_rev-vdW-DF2": {"bonded": "Si to 3 Al and 1 Ti (×2)", "bonds_to_the_slab_Å": {"Si1–Al(s)": [2.51, 2.51, 2.72], "Si1–Ti(s)": [2.73], "Si2–Al(s)": [2.51, 2.51, 2.72], "Si2–Ti(s)": [2.73]}, "own_bonds_Å": {"Si1–Si2": 2.42}, "bader_charge_e": -2.38, "bader_charges_e": {"Si1": -1.19, "Si2": -1.19}, "work_function_eV": {"clean": 4.3, "with_it": 4.55}, "d_band_centre_of_the_bonded_atoms_when_clean_eV": 1.23, "largest_move_of_a_slab_atom_Å": 0.17, "wavenumbers_cm-1": "87 203 210 247 263 297", "poses_and_their_eV_above_it_on_the_structures_mesh": [["Si to 3 Al and 1 Ti (×2)", 0.0], ["Si to 3 Al and 1 Ti (×2)", 0.23], ["Si to 2 Al and 1 Ti; Si to 2 Al", 0.52]], "structure_Å": "Si1 0.00 0.00 1.08; Si2 -2.42 0.01 1.08; Ti(s) -1.21 0.00 -1.37; Al(s) 1.51 0.00 -1.18; Al(s) 0.20 2.30 0.08; Al(s) 0.20 -2.29 0.08; Al(s) -3.94 0.00 -1.18; Al(s) -2.63 -2.29 0.08; Al(s) -2.63 2.30 0.08"}, "run_times": ["a search for a fragment's poses with the learned potential PET-MAD (86 atoms): 160 s on 16 vCPUs (AMD EPYC).", "relaxations with a learned potential, and not DFT (86 atoms): 6 s on one shared H100.", "rev-vdW-DF2 relaxation of a slab, 4 runs (84 to 86 atoms): 22 to 71 s each on 16 vCPUs (AMD EPYC, Intel Xeon).", "rev-vdW-DF2 single point on a slab, with a search for lower electronic states, 3 runs (84 to 86 atoms): 23 to 285 s each on 16 vCPUs (AMD EPYC).", "r²SCAN+rVV10 single point on a slab, with a search for lower electronic states, 2 runs (84 to 86 atoms): 102 to 110 s each on 16 vCPUs (AMD EPYC).", "optB88-vdW single point on a slab, with a search for lower electronic states, 2 runs (84 to 86 atoms): 43 to 113 s each on 16 vCPUs (AMD EPYC, Intel Xeon).", "RPBE single point on a slab, with a search for lower electronic states, 2 runs (84 to 86 atoms): 31 to 47 s each on 16 vCPUs (AMD EPYC, Intel Xeon).", "rev-vdW-DF2 force constants of an adsorbate by finite differences in the DFT code (86 atoms): 147 s on 16 vCPUs (Intel Xeon)."]}